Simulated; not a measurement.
{"formula": "Li2AgSb", "space_group": "F-43m", "property": "effective masses", "method": {"name": "r²SCAN without spin–orbit coupling or phonons, as the bare bands' conductivity masses, averaged over each edge's carriers at 300 K", "program": "The DFT code and BoltzTraP2 26.3.1", "known_error": "In our tests against HSE06 with spin–orbit coupling, r²SCAN's mean masses were 8% off for the electrons of 12 semiconductors and 13% off for the holes of nine, which were mostly too light."}, "notes": ["The distance to the next band is the least at one k-point, among the states within 0.1 eV of the edge.", "A density-of-states mass gives the effective density of states at 300 K, and can lie under the conductivity mass where a band isn't parabolic.", "Spin–orbit coupling on its heavy atoms can change the masses markedly.", "Spin–orbit coupling splits a degenerate valence top, and in our tests on nine cubic crystals made the holes' density-of-states mass 1.8 times lighter.", "The remaining notes are on the crystal's structure and ground state.", "With spin–orbit coupling a gap in r²SCAN is usually too narrow, so it needn't be nearer the real one than the gap without."], "caution": "The crystal's structure or ground state is in some doubt; see the notes after the results.", "values": {"electron_mass_mₑ": 0.15, "electron_density_of_states_mass_mₑ": 0.12, "effective_density_of_conduction_states_at_300_K_per_cm3": 1.1e+18, "conduction_bottom_at": "Γ", "distance_to_the_next_conduction_band_eV": 1.61, "hole_mass_mₑ": 0.21, "hole_density_of_states_mass_mₑ": 0.94, "effective_density_of_valence_states_at_300_K_per_cm3": 2.3e+19, "valence_top_at": "Γ", "distance_to_the_next_valence_band_eV": 0.0}, "structure": {"cell": {"a": 6.615}, "sites": [["Li", "4a", 0, 0, 0], ["Li", "4c", 0.25, 0.25, 0.25], ["Ag", "4b", 0.5, 0.5, 0.5], ["Sb", "4d", 0.75, 0.75, 0.75]], "relaxed_in": "r²SCAN", "starting_structure": "a measured one from the Crystallography Open Database"}, "ground_state": {"method": "r²SCAN", "program": "dft", "energy_above_hull_meV_per_atom": 0, "magnetic_order": "none"}, "notes_on_the_results": {"notes": ["Three bands meet at the valence top.", "The remaining notes are on the crystal's structure and ground state.", "Learned potentials relaxed some other structures of this formula and put them higher, and DFT didn't calculate them, so one may still be lower.", "Without spin–orbit coupling, a narrow gap in r²SCAN of a compound of Sb, Te, Hg or Tl can be too wide as well as too narrow."]}, "run_times": {"this_property": ["r²SCAN single point with band energies, 6 runs (4 atoms, 7×7×7 k-mesh): from 5 s (bands at 35 k-points) to 8 s (bands at 320 k-points) on 4 vCPUs (AMD EPYC), summing to 38 s.", "BoltzTraP2, band interpolation and Boltzmann transport (4 atoms, 4 bands, 599 irreducible k-points): 37 s on 4 vCPUs (AMD EPYC).", "Together these used 5.0 vCPU-minutes."]}}